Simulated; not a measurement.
{"formula": "CeZn2Al2", "space_group": "I4/mmm", "property": "magnetic ground state among collinear orders", "method": {"name": "r²SCAN", "program": "dft", "known_error": "On compounds of Ce, Yb and the actinides in our tests, it told rightly whether a magnet has a net moment or is an antiferromagnet in 29 of 41, and gave moments to 30 of 43 that have no magnetic order."}, "notes": ["The moments are spins alone, and a site's is that within a sphere whose radius is about 0.4 of its atom's shortest bond.", "r²SCAN leaves the 4f electron of trivalent Ce at the Fermi level, which can make an insulator a metal. A partly filled 4f shell has several states in r²SCAN, and a calculation can end in one that is up to 0.1 eV per atom above the lowest.", "r²SCAN can give a metal moments that are too large, or that the real one lacks, and can choose the wrong order.", "The moment on Ce is the spin alone, without the orbital moment, which opposes the spin and is usually larger."], "caution": "Some of these results are doubtful; see the notes after them.", "structure": {"cell": {"a": 4.19, "c": 10.942}, "sites": [["Ce", "2a", 0, 0, 0], ["Zn", "4e", 0, 0, 0.3882], ["Al", "4d", 0, 0.5, 0.25]], "relaxed_in": "r²SCAN", "starting_structure": "a calculated one from the Materials Project"}, "values": {"magnetic_order": "antiferromagnetic", "kind_of_order_is_decided_in_this_method": false, "net_moment_μB_per_formula_unit": 0.0, "site_moments_μB": {"Ce": [0.95, -0.95]}, "list_of_orders": [{"order": "the ground state's order (spins opposed in half of the Ce–Ce pairs at 4.19 Å, half at 5.93 Å and 1/4 at 6.20 Å)", "energy_meV_per_magnetic_atom": -1.7}, {"order": "spins opposed in half of the Ce–Ce pairs at 4.19 Å, all at 5.93 Å and half at 6.20 Å", "energy_meV_per_magnetic_atom": -0.7}, {"order": "parallel spins", "energy_meV_per_magnetic_atom": 0}, {"order": "spins opposed in 1/4 of the Ce–Ce pairs at 4.19 Å, half at 5.93 Å and 1/4 at 6.20 Å", "energy_meV_per_magnetic_atom": 22}, {"order": "spins opposed in all of the Ce–Ce pairs at 4.19 Å, none at 5.93 Å and half at 6.20 Å", "energy_meV_per_magnetic_atom": 104}]}, "ground_state": {"method": "r²SCAN", "program": "dft", "energy_above_hull_meV_per_atom": 0}, "notes_on_the_results": {"notes": ["By their coarse meshes of k-points, the list's energies can be several meV off.", "The magnetic order is undecided, since the lowest states are too close to rank with confidence. One of them has a net moment of 1.0 μB per formula unit, and the values are for another. Spins are opposed in half of the Ce–Ce pairs at 4.19 Å and in half at 5.93 Å. The spins form (110) layers 3.0 Å apart, two up and two down.", "This is the lowest state found from seven collinear starts. The list's distances and energies, per Ce, are from rougher runs with fewer k-points, on the structure relaxed from parallel spins. With the two compared states relaxed and with the full k-points, this state lies 3.0 meV per Ce below parallel spins. The list leaves out further states, from +93 up."]}}